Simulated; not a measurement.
{"formula": "Sr5InAl8", "space_group": "R-3m", "property": "optical response and colour of a metal", "method": {"name": "r²SCAN", "program": "dft", "known_error": "In our tests on 21 metals, its reflectance near 633 nm missed the measured one by 4 percentage points in the median, but by 19 to 28 in copper, TiN and AuAl₂, and in an earlier test by 38 in VN."}, "notes": ["The spectrum is that of independent particles, without local fields or spin–orbit coupling. The free electrons' damping isn't calculated, but taken as 0.1 eV. The transitions between bands are smeared by 0.1 eV, and their lifetimes, which would smooth peaks and dips, are left out.", "A reflectance is a flat surface's at normal incidence, and the colour is that of its mirror reflection in daylight. They and ε are means over polarisations. The film is free-standing and has that mean ε, and the sunlight is AM1.5G. The sphere is far smaller than the wavelength, and a value for a range is a mean over photon energy. The dip is the lowest clear local minimum from 390 to 750 nm, and its place is only rough.", "The lowest plasmon is taken as the first energy at which ε₁ rises through zero with an ε₂ under 2, or under 5 if that zero is sharp. The strongest peak of energy loss can lie far higher. Over 8 eV ε₁ often grazes zero, so the plasmon can be many eV wide, and another zero could have counted. Its energy hasn't been tested against measurement."], "values": {"unscreened_plasma_energy_of_free_electrons_eV": 3.03, "least_unscreened_plasma_energy_over_polarisations_eV": 1.95, "polarisation_of_plasmon_and_onset": "across c", "lowest_plasmon_eV": 11.91, "interband_onset_eV": null, "reflectance_percent": {"450 nm": 59, "550 nm": 57, "633 nm": 53, "650 nm": 53}, "permittivity_at_633_nm": {"ε1": 1.3, "ε2": 20}, "dip_in_reflectance": {"wavelength_nm": 630, "reflectance_percent": 53}, "interband_ε2": {"0.5 eV": 43, "0.75 eV": 40, "1 eV": 43, "1.25 eV": 27, "1.5 eV": 21, "2 eV": 21, "3 eV": 13, "5 eV": 4.6}, "colour_CIELAB": {"L*": 80, "a*": -2, "b*": -3, "C*": 4}, "sunlight_absorbed_by_an_opaque_piece_percent": 41, "daylight_through_a_10_nm_film_percent": 20, "width_of_hyperbolic_range_eV": 0.0, "absorption_of_a_small_sphere_in_water_um2_per_um3": {"400 to 700 nm": 15, "700 to 1350 nm": 5.6}, "mean_interband_ε2_from_800_to_2500_nm": 35}, "structure": {"cell": {"a": 5.893, "c": 35.962}, "sites": [["Sr", "3a", 0, 0, 0], ["Sr", "6c", 0, 0, 0.1838], ["Sr", "6c", 0, 0, 0.2835], ["In", "3b", 0, 0, 0.5], ["Al", "6c", 0, 0, 0.3759], ["Al", "18h", 0.1596, 0.8404, 0.0991]], "relaxed_in": "r²SCAN", "starting_structure": "a calculated one, made by putting other elements into a structure from the Materials Project or the Crystallography Open Database and relaxing it with the learned potential PET-OMat"}, "ground_state": {"method": "r²SCAN", "program": "dft", "energy_above_hull_meV_per_atom": 23, "magnetic_order": "none"}, "notes_on_the_results": {"notes": ["The free electrons' plasma energy is 3.03 eV (3.4 across c and 2.0 along c). The plasmon is given for light polarised across c, where the crystal conducts best. That polarisation's ε₁ first rises through zero at 1.51 eV, but with an ε₂ of 21 that is too damped to count as a plasmon. The lowest zero that is sharp, or has little loss, is the plasmon at 11.91 eV.", "For light polarised across c, the ε₂ of the transitions between bands is already over 1 at 0.3 eV, the lowest energy that is looked at, so no onset is given. A clear window, in which it stays under 1 just above the plasmon, is looked for only where the plasmon lies under 5 eV.", "The absorption of a small sphere of it in water has no strong, clear peak between 0.5 and 5 eV, but rises to 103 μm² per μm³ by 5 eV. The sphere's plasmon needs ε₁ near −3.5 and a small ε₂.", "From 0.3 eV, the lowest energy that is looked at, to 1.06 eV, ε₁ is negative for one polarisation and positive for another, and that is the widest of several such stretches. But to count as hyperbolic it has to be larger in size than ε₂ in both, and no such range is 0.05 eV wide. Within that stretch it comes nearest at 0.46 eV, where ε is −48 + 66i across c and 26 + 35i along c."]}, "run_times": {"this_property": ["r²SCAN single point with independent-particle optics (14 atoms, 242 k-points, 125 empty bands, k·p interpolation between the k-points): 64 min on 4 vCPUs (AMD EPYC)."]}}